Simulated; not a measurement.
{"formula": "C18H16CdN14O2", "space_group": "P-1", "property": "refractive index and optical absorption", "method": {"name": "r²SCAN+rVV10 by independent particles, moved to HSE06's gap, without excitons, local fields, phonons or spin–orbit coupling", "program": "dft", "known_error": "In our tests on 54 crystals with direct gaps over 1.2 eV, it missed the refractive index measured below the gap by 3% on average, while Abbe numbers were about a quarter too high, and absorption near the edge was often only half the measured."}, "notes": ["Local fields would lower the index and the absorption most for light polarised perpendicular to its chains.", "The onsets share the error of HSE06's gap. In our tests on 150 semiconductors to which it gave 1 to 4 eV, HSE06 missed the measured gap by 0.3 eV on average, and was up to about 1 eV too narrow in ionic ones.", "Coordinates of k are in the reciprocal axes of the conventional cell.", "The remaining notes are on the crystal's structure and ground state.", "The gap in r²SCAN+rVV10 is typically 20 to 30% too narrow, by our tests."], "values": {"refractive_index_at_long_wavelengths": 1.85, "electronic_permittivity": 3.42, "refractive_index_at_589_nm": 1.91, "refractive_index_at_589_nm_by_polarisation": {"at 35° from a": 1.56, "at 41° from b": 1.92, "at 49° from b": 2.21}, "birefringence_at_long_wavelengths": 0.544, "birefringence_at_589_nm": 0.641, "abbe_number": 17, "onset_of_direct_absorption_at_1_per_μm_eV": 4.04, "onset_above_band_gap_eV": 0.06, "onset_of_direct_absorption_at_10_per_μm_eV": 4.17, "direct_absorption_at_589_nm_per_μm": 0, "efficiency_of_an_ideal_solar_cell_0.5_μm_thick_by_direct_absorption_percent": 0.0}, "structure": {"cell": {"a": 7.392, "b": 7.698, "c": 9.393, "alpha": 98.61, "beta": 96.7, "gamma": 110.81}, "sites": [["Cd", "1a", 0, 0, 0], ["C", "2i", 0.0847, 0.0938, 0.3522], ["C", "2i", 0.1171, 0.3548, 0.2907], ["C", "2i", 0.2584, 0.7248, 0.5078], ["C", "2i", 0.2788, 0.5603, 0.5379], ["C", "2i", 0.356, 0.8949, 0.6079], ["C", "2i", 0.3914, 0.5633, 0.6685], ["C", "2i", 0.4103, 0.9176, 0.1623], ["C", "2i", 0.4749, 0.9018, 0.7376], ["C", "2i", 0.4883, 0.7339, 0.7674], ["O", "2i", 0.1941, 0.2529, 0.9046], ["N", "2i", 0.0521, 0.1705, 0.2356], ["N", "2i", 0.166, 0.2191, 0.4756], ["N", "2i", 0.1809, 0.7011, 0.0012], ["N", "2i", 0.1863, 0.3864, 0.4349], ["N", "2i", 0.2453, 0.884, 0.0669], ["N", "2i", 0.3016, 0.6277, 0.0534], ["N", "2i", 0.4481, 0.7594, 0.1555], ["H", "2i", 0.0421, 0.943, 0.3447], ["H", "2i", 0.1174, 0.4623, 0.2291], ["H", "2i", 0.1668, 0.7202, 0.4072], ["H", "2i", 0.2324, 0.3843, 0.9598], ["H", "2i", 0.3137, 0.247, 0.8715], ["H", "2i", 0.3425, 0.0241, 0.5849], ["H", "2i", 0.4037, 0.4336, 0.6909], ["H", "2i", 0.4241, 0.2632, 0.1308]], "relaxed_in": "r²SCAN+rVV10", "starting_structure": "a measured one from the Crystallography Open Database"}, "ground_state": {"method": "r²SCAN+rVV10", "program": "dft", "energy_above_hull_meV_per_atom": 229, "magnetic_order": "none"}, "notes_on_the_results": {"notes": ["Every transition is moved up by 0.73 eV, which makes the least direct gap 3.98 eV, as in HSE06. That is also its band gap.", "The transition across r²SCAN+rVV10's least direct gap, at the zone-boundary point k = (0, 0.5, 0), is forbidden or nearly so: its Kane energy 2|p|²/m is under 0.01 eV. The first transition at that point whose mean Kane energy is 1 eV or more lies 0.37 eV higher.", "Some polarisation reaches 1 per μm at 4.01 eV, and at 4.34 eV all of them do, a spread of 0.32 eV. The first polarisation lies at 53° from c and the last at 43° from c, 88° apart.", "Up to 11 eV, the mean ε₂, smoothed, has peaks of 7.9 at 4.4 eV, 3.3 at 5.9 eV, 2.5 at 7.6 eV and 2.3 at 8.2 eV."]}, "run_times": {"this_property": ["HSE06 single point with band energies (51 atoms, 18 k-points, bands at 6 k-points): 39 s on 16 vCPUs (AMD EPYC).", "r²SCAN+rVV10 single point with independent-particle optics, 2 runs (51 atoms, 48 k-points): 28 s (1 k-point for the optics, 71 empty bands) and 7.9 min (120 empty bands) on 16 vCPUs (AMD EPYC).", "Together these used 2.4 vCPU-hours."]}}